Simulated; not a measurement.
{"formula": "Ti2Co2Pd", "space_group": "P4/mbm", "property": "optical response and colour of a metal", "method": {"name": "r²SCAN", "program": "dft", "known_error": "In our tests on 21 metals, its reflectance near 633 nm missed the measured one by 4 percentage points in the median, but by 19 to 28 in copper, TiN and AuAl₂, and in an earlier test by 38 in VN."}, "notes": ["The spectrum is that of independent particles, without local fields or spin–orbit coupling. The free electrons' damping isn't calculated, but taken as 0.1 eV. The transitions between bands are smeared by 0.1 eV, and their lifetimes, which would smooth peaks and dips, are left out.", "A reflectance is a flat surface's at normal incidence, and the colour is that of its mirror reflection in daylight. They and ε are means over polarisations. The film is free-standing and has that mean ε, and the sunlight is AM1.5G. The sphere is far smaller than the wavelength, and a value for a range is a mean over photon energy. The dip is the lowest clear local minimum from 390 to 750 nm, and its place is only rough.", "These are the figures of the magnetic order that is given, and can change much with that order. The plasma energy and colour can be far off if the moments are false.", "The lowest plasmon is taken as the first energy at which ε₁ rises through zero with an ε₂ under 2, or under 5 if that zero is sharp. The strongest peak of energy loss can lie far higher. Over 8 eV ε₁ often grazes zero, so the plasmon can be many eV wide, and another zero could have counted. Its energy hasn't been tested against measurement.", "The remaining notes are on the crystal's structure and ground state.", "r²SCAN puts the magnetic metals Cr, Fe and Co too low in energy beside many of their compounds, so one that has been made can seem unstable, most of all where that element is among its competing phases.", "r²SCAN can give a metal moments that are too large, or that the real one lacks, and can choose the wrong order."], "values": {"unscreened_plasma_energy_of_free_electrons_eV": 2.38, "polarisation_of_plasmon_and_onset": "none, as they are those of the mean ε", "lowest_plasmon_eV": 11.55, "interband_onset_eV": null, "reflectance_percent": {"450 nm": 58, "550 nm": 54, "633 nm": 56, "650 nm": 57}, "permittivity_at_633_nm": {"ε1": 3.6, "ε2": 26}, "dip_in_reflectance": {"wavelength_nm": 520, "reflectance_percent": 54}, "interband_ε2": {"0.5 eV": 90, "0.75 eV": 55, "1 eV": 45, "1.25 eV": 36, "1.5 eV": 30, "2 eV": 25, "3 eV": 25, "5 eV": 8.9}, "colour_CIELAB": {"L*": 79, "a*": 2, "b*": -3, "C*": 4}, "sunlight_absorbed_by_an_opaque_piece_percent": 41, "daylight_through_a_10_nm_film_percent": 18, "width_of_hyperbolic_range_eV": 0.0, "absorption_of_a_small_sphere_in_water_um2_per_um3": {"400 to 700 nm": 9.6, "700 to 1350 nm": 4.0}, "mean_interband_ε2_from_800_to_2500_nm": 48}, "structure": {"cell": {"a": 6.768, "c": 2.958}, "sites": [["Ti", "4g", 0.1772, 0.6772, 0], ["Co", "4h", 0.378, 0.878, 0.5], ["Pd", "2b", 0, 0, 0.5]], "relaxed_in": "r²SCAN", "starting_structure": "a calculated one from the Alexandria database"}, "ground_state": {"method": "r²SCAN", "program": "dft", "energy_above_hull_meV_per_atom": 126, "magnetic_order": "antiferromagnetic"}, "notes_on_the_results": {"notes": ["The free electrons' plasma energy is 2.38 eV (2.3 across c and 2.4 along c). The mean ε₁ first rises through zero at 0.17 eV, but with an ε₂ of 248 that is too damped to count as a plasmon. The lowest zero that is sharp, or has little loss, is the plasmon at 11.55 eV.", "The mean ε₂ of the transitions between bands is already over 1 at 0.3 eV, the lowest energy that is looked at, so no onset is given. A clear window, in which it stays under 1 just above the plasmon, is looked for only where the plasmon lies under 5 eV.", "At 633 nm, by axis, ε is 6.3 + 28i across c and −1.9 + 23i along c.", "The absorption of a small sphere of it in water has no strong, clear peak between 0.5 and 5 eV, but rises to 53 μm² per μm³ by 5 eV. The sphere's plasmon needs ε₁ near −3.5 and a small ε₂.", "From 0.65 eV to 2.01 eV, ε₁ is negative for one polarisation and positive for another, and that is the widest of several such stretches. But to count as hyperbolic it has to be larger in size than ε₂ in both, and no such range is 0.05 eV wide. Within that stretch it comes nearest at 0.78 eV, where ε is 5.6 + 48i across c and −8.5 + 67i along c."]}, "run_times": {"this_property": ["r²SCAN single point with independent-particle optics (10 atoms, 648 k-points, 324-point k-mesh for the optics, 170 bands, k·p interpolation between the k-points, spin-polarised): 92 s on 16 vCPUs (AMD EPYC)."]}}